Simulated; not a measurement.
{"formula": "FeZrTe", "space_group": "F-43m", "property": "lattice thermal conductivity", "of": {"temperature_K": 300}, "method": {"name": "the phonons' Boltzmann equation with three-phonon, four-phonon and isotope scattering, and wave-like tunnelling between branches, on forces from r²SCAN", "program": "The DFT code, phono3py 4.13 and FourPhonon 1.3, with our own scripts for the force constants", "known_error": "In our test of r²SCAN near 300 K on 44 crystals that are bonded in three dimensions, it lay typically 13% above single crystals' measured values and 50% above polycrystals', and one in ten was off by a factor of 2."}, "notes": ["The conductivity is a mean over directions, for the perfect lattice as it is at 0 K, whether or not that survives to this temperature.", "The force constants were fitted to the forces in 78 randomly displaced supercells, with Born charges found by perturbation theory with r²SCAN.", "The strongest bonds set the cubic forces' share, which says little of a loosely held atom.", "The carriers' medians are weighted by the heat that each mode carries, and that of the free path needn't be the product of the other two. These medians follow whichever modes still carry the heat, so more scattering can raise them.", "Branches are counted from the lowest at each wavevector.", "The phonons' mesh has 4,913 wavevectors, and a listed mode's share of the heat is that of all its equivalent wavevectors together. The modes nearest Γ also stand for the longer waves that the mesh misses, so their shares, and those of the lowest frequencies, depend on the mesh.", "Tunnelling between branches is in the conductivity, and is left out of the shares of the heat and of the medians.", "The grains' walls are taken to scatter every phonon.", "The crystal is taken as perfectly ordered, and any mixing of its elements on one kind of site, as in a solid solution, would usually lower the conductivity, and greatly if their masses differ widely.", "Wavevectors q are in the reciprocal axes of the conventional cell.", "The values leave out spin–orbit coupling.", "The remaining notes are on the crystal's structure and ground state.", "The gap in r²SCAN is typically 20 to 30% too narrow, by our tests.", "r²SCAN puts the magnetic metals Cr, Fe and Co too low in energy beside many of their compounds, so this crystal's energy above the hull may be too high."], "values": {"conductivity_W_per_m_K": 22, "isotopically_pure_conductivity_W_per_m_K": 24, "conductivity_in_100_nm_grains_W_per_m_K": 15, "frequency_below_which_heat_is_carried_in_100_nm_grains_cm-1": {"50%": 122, "90%": 192}, "percent_of_heat_by_the_lowest_three_branches_in_100_nm_grains": 79, "lattice_thermal_diffusivity_mm2_per_s": 11, "isochoric_heat_capacity_MJ_per_m3_K": 2.08, "heat_carriers": {"median_free_path_nm": 40, "median_speed_km_per_s": 3.1, "median_lifetime_ps": 12, "percent_of_heat_capacity_that_carries_half_the_heat": 5.2}, "frequency_below_which_heat_is_carried_cm-1": {"50%": 112, "90%": 185}, "percent_of_heat_by_frequency_cm-1": {"0 to 50": 16, "50 to 75": 10, "75 to 100": 15, "100 to 125": 19, "125 to 150": 18, "150 to 175": 6, "175 to 200": 9, "200 to 225": 3, "over 225": 2}, "percent_of_heat_by_branch": {"1": 19, "2": 28, "3": 37, "4": 8, "5": 3, "6": 2, "7 to 9": 3}, "modes_that_carry_the_most_heat": [{"branch": 3, "at": "q = (1/17, 1/17, 1/17)", "equivalent_wavevectors": 8, "frequency_cm-1": 30, "speed_km_per_s": 5.2, "lifetime_ps": 100, "percent_of_heat": 2.8}, {"branch": 3, "at": "q = (3/17, 1/17, 1/17)", "equivalent_wavevectors": 24, "frequency_cm-1": 61, "speed_km_per_s": 5.7, "lifetime_ps": 31, "percent_of_heat": 2.0}, {"branch": 3, "at": "q = (2/17, 0, 0)", "equivalent_wavevectors": 6, "frequency_cm-1": 39, "speed_km_per_s": 6.0, "lifetime_ps": 69, "percent_of_heat": 1.6}, {"branch": 3, "at": "q = (2/17, 2/17, 0)", "equivalent_wavevectors": 12, "frequency_cm-1": 50, "speed_km_per_s": 5.3, "lifetime_ps": 40, "percent_of_heat": 1.3}, {"branch": 3, "at": "q = (5/17, 3/17, 1/17)", "equivalent_wavevectors": 48, "frequency_cm-1": 103, "speed_km_per_s": 5.0, "lifetime_ps": 13, "percent_of_heat": 1.2}, {"branch": 3, "at": "q = (4/17, 2/17, 0)", "equivalent_wavevectors": 24, "frequency_cm-1": 81, "speed_km_per_s": 5.5, "lifetime_ps": 22, "percent_of_heat": 1.2}, {"branch": 3, "at": "q = (7/17, 3/17, 1/17)", "equivalent_wavevectors": 48, "frequency_cm-1": 134, "speed_km_per_s": 4.6, "lifetime_ps": 15, "percent_of_heat": 1.2}, {"branch": 1, "at": "q = (3/17, 1/17, 1/17)", "equivalent_wavevectors": 24, "frequency_cm-1": 32, "speed_km_per_s": 3.1, "lifetime_ps": 56, "percent_of_heat": 1.1}], "heat_capacity_weighted_anharmonic_linewidth_percent_of_frequency": 0.6, "cubic_forces_at_classical_thermal_displacements_percent_of_harmonic": 12, "four_phonon_percent_of_heat_carrying_phonons_scattering": 4, "tunnelling_percent_of_conductivity": 1}, "structure": {"cell": {"a": 6.056}, "sites": [["Fe", "4a", 0, 0, 0], ["Zr", "4c", 0.25, 0.25, 0.25], ["Te", "4d", 0.75, 0.75, 0.75]], "relaxed_in": "r²SCAN", "starting_structure": "a calculated one from the Alexandria database"}, "ground_state": {"method": "r²SCAN", "program": "dft", "energy_above_hull_meV_per_atom": 250, "magnetic_order": "none"}, "notes_on_the_results": {"notes": ["The conductivity would be 4% higher without four-phonon scattering, and 1% lower in the relaxation-time approximation.", "Our own correction for the longest sound waves, which phono3py's mesh samples poorly, gives 4% of the conductivity.", "By the fitted force constants, the lowest optical mode at Γ is 200 cm⁻¹, with 53% of its kinetic energy on Te, 36% on Zr and 11% on Fe; and the lowest mode of the waves that double the cell, at X, is 97 cm⁻¹, moving the atoms mostly along the wavevector, with 60% of its kinetic energy on Te and 40% on Zr. A mode can be low because its atoms are heavy, so these shares needn't show which atom is held most loosely.", "A separate calculation of its harmonic spectrum, by frozen waves, found no imaginary mode at its own wavevectors."]}, "run_times": {"this_property": ["Drawing of randomly displaced supercells: 1 s on 4 vCPUs (AMD EPYC).", "r²SCAN single point, 76 runs: from 9 s (18 atoms, 18 k-points) to 24 s (24 atoms, 24 k-points) on 4 vCPUs (AMD EPYC), summing to 22 min.", "r²SCAN single point, 6 runs (30 atoms): from 8 s (18 k-points) to 13 s (3×3×3 k-mesh) on 16 vCPUs (AMD EPYC), summing to 66 s.", "r²SCAN DFPT permittivity and Born charges with their ground state (3 atoms, 7×7×7 k-mesh, further k-points of its own for the field's response): 8 s on 4 vCPUs (AMD EPYC).", "phono3py and FourPhonon, phonon Boltzmann transport with three-phonon scattering and randomly sampled four-phonon processes, after a fit of force constants to given forces (3 atoms, 4,913 three-phonon q-points): 1.7 min on 16 vCPUs (AMD EPYC).", "Together these used 2.2 vCPU-hours."]}}